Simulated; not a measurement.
{"fragment": "Si2H6", "formula": "Si2H6", "covered_by": "iPr-amd*, 2 in the cell, or 1.3 a nm²", "abbreviations": {"iPr-amd": "N,N'-diisopropylacetamidinate, C8H17N2"}, "face": "NiSi(111)", "about": "Part of a network of reactions for the thermal atomic layer deposition of NiSi on itself. The slab was cut from the crystal at rev-vdW-DF2's lattice (a = 5.156, b = 3.364, c = 5.600 Å), and is 8.2 Å thick, with its lowest 57% of atoms held and Ni and Si outermost. In rev-vdW-DF2 it had the lowest surface energy, by only 1 to 3%, of 39 endings of 9 low-index faces that aren't polar, each in its smallest cell, at chemical potentials midway between those of the film's equilibria with its two neighbouring solids. In rev-vdW-DF2's tests of this slab with Cl, CO and an adatom, a finer k-mesh than the energies' moved an energy of adsorption by up to 0.01 eV (0.8%), a wider cell (where the site was the same) by 0.009 eV (0.7%), and more held layers by 0.03 eV (2.3%), where the percentages are of those energies' mean size.", "method": "Plane-wave PAW DFT in our DFT code. rev-vdW-DF2 made the structures and vibrations, from starts that learned potentials proposed, and r²SCAN+rVV10, optB88-vdW and RPBE are single points on those structures. optB88-vdW is close kin to rev-vdW-DF2, so their agreement shows little. RPBE has no dispersion, so it binds large fragments too weakly, to the slab and to each other. A star marks what is adsorbed. Energies are electronic, with no zero-point energy unless they say so. PET-MAD ran with D3 dispersion. The slab is Ni56Si64, with its lowest 68 atoms held, in a cell of 1.54 nm² by 27.5 Å, with a dipole correction. Its k-mesh is 2×2 shifted for structures and 3×3 shifted for energies, which are extrapolated from a Gaussian smearing of 0.2 eV. Each energy had a search for lower electronic states. rev-vdW-DF2's also tested for a magnet, and the other methods have spin only where it found one. In a bond or a structure the slab's atoms are marked (s) and the layer's (l), and z is from the slab's highest atom under the layer alone. Atoms count as bonded within 1.22 times the sum of their covalent radii plus 0.1 Å, and hollows of different stacking aren't told apart. Wavenumbers are with the slab held still, so by the reduced mass the stretch of a bond to one of its atoms is too low, by up to about half where that atom is much the lighter. The layer is held still too, so the stretch of a heavy atom's bond to one of its light atoms can be several times too low. The layer's copies are spectators, and whatever the equation names is added to them. Every structure has that same count, which stay whole on the slab but are arranged anew, and its energy is taken against the layer alone, as its own search arranged it, which needn't be the lowest way. What is added can squeeze the spectators into the rest of a small cell, which can cost more than on a wide face at this coverage. Only a metal atom that is added, bare or in a complex, may bond to spectators, and not if one of its ligands is their like. Any other bond to one counts as another species, and so as another step. Whether such a layer would form, or last at a process's temperature, isn't tested here.", "the_layer_alone_in_rev-vdW-DF2": {"copies_by_their_bonds": {"N to 1 Ni; N to 1 Si": 2}}, "known_errors": ["Against 9 binding energies of H, O and small molecules on Ru, Rh and Ir, derived from measurements, the mean absolute error was 0.33 eV (29% of the mean size) in rev-vdW-DF2, 0.49 (43%) in r²SCAN+rVV10, 0.33 (29%) in optB88-vdW and 0.29 (25%) in RPBE. In rev-vdW-DF2, all of them were too strong. RPBE's error is mostly that of NH₃ and two alkanes, which it binds too weakly or not at all. In rev-vdW-DF2, 7 differences between them of over 0.2 eV (0.61 on average) were 25% off, and 100% had the right sign. So rev-vdW-DF2 missed our pass mark (0.2 eV and 25%, with differences under 50% off and 85% right in sign). Trends between faces are barely tested. No measured case had a halogen, a precursor or a large ligand, or was on Mo or a compound.", "That check is of clean faces. Among spectators only two values were checked, water's binding among O on Ru and CO's barrier to burning among O on Rh (with 0.44 of a layer, against the measured 0.5), and the mean absolute error was 0.18 eV (20% of the mean size) in rev-vdW-DF2, 0.33 (37%) in r²SCAN+rVV10, 0.18 (21%) in optB88-vdW and 0.27 (30%) in RPBE. These are too few for a pass.", "A lower arrangement may exist. A fragment that is no step's reactant has seldom had such a start.", "Of 161 random states and tops on covered faces, a search twice as long from another seed found one lower by over 0.1 eV for 29 (18%), by 1.12 eV at most, and only a higher one for 25. It found one for 1 of the 2 that had none.", "In 14 random cases with no spin in the narrower cells, VASP's r²SCAN+rVV10 gave the saddles' heights over their two ends within 0.008 eV of this program's on average (1.0% of their mean size), and 0.04 eV at worst."], "search": "The learned potential PET-MAD relaxed 56 starts, and then 32 changes to the lowest. The starts brought the free molecule down onto the layer or into a hole in it, or took its poses from the clean face, so a lower form may lie behind a barrier. Some were set aside, as a spectator broke up (2 starts). Another learned potential relaxed the lowest again. DFT relaxed 5 of the proposed structures.", "reaction": "Si2H6(g) → Si2H6*", "its_energy_eV": {"covered": {"rev-vdW-DF2": -0.45, "r²SCAN+rVV10": -0.44, "optB88-vdW": -0.59, "RPBE": 0.25, "range": "0.84 eV, 194% of their mean size (0.15 eV without RPBE)", "signs": "differ, but only by RPBE's"}, "clean": {"rev-vdW-DF2": -0.45, "r²SCAN+rVV10": -0.6, "optB88-vdW": -0.31, "RPBE": 0.38}}, "rise_from_the_clean_face_eV": {"rev-vdW-DF2": 0.01, "r²SCAN+rVV10": 0.16, "optB88-vdW": -0.28, "RPBE": -0.12, "range": "0.44 eV, 309% of their mean size (0.44 eV without RPBE)", "signs": "differ"}, "in_rev-vdW-DF2": {"bonded": "it lies clear of the slab", "bonded_on_the_clean_face": "Si to 2 Ni and 1 Si; H to 1 Ni (×2)", "bonds_to_the_slab_Å": "none, and the nearest contact is 3.17 Å", "own_bonds_Å": {"Si1–H2": 1.5, "Si1–H3": 1.5, "Si1–H4": 1.49, "Si1–Si5": 2.35, "Si5–H6": 1.49, "Si5–H7": 1.49, "Si5–H8": 1.5}, "bader_charge_e": -0.03, "bader_charges_e": {"Si1": 1.88, "H2": -0.65, "H3": -0.65, "H4": -0.65, "Si5": 1.99, "H6": -0.65, "H7": -0.65, "H8": -0.65}, "work_function_eV": {"the_layer_alone": 3.34, "with_it": 3.49}, "wavenumbers_cm-1": "32 48 52 68 79 161 204 358 371 413 602 606 799 874 885 906 919 925 2119 2132 2138 2145 2155 2160", "to_the_nearest_spectators_Å": ["H7–H(l) 2.55", "Si1–H(l) 3.19"], "structure_Å": "Si1 0.00 0.00 5.03; H2 -0.41 1.10 5.96; H3 0.60 -1.09 5.86; H4 -1.23 -0.54 4.37; Si5 1.57 0.77 3.46; H6 1.02 1.89 2.64; H7 1.99 -0.35 2.58; H8 2.77 1.28 4.21; H(l) 4.46 -0.99 2.48; H(l) -0.12 -2.48 3.02"}, "notes": ["Some of the clean face's values are from a cell of another width.", "Si2H6* is bound differently on the clean face (Si to 2 Ni and 1 Si; H to 1 Ni (×2)), so the two faces' values are of unlike states."], "doubts": ["Some of these results are doubtful; see the notes after them."], "notes_on_the_results": {"doubts": ["In rev-vdW-DF2 1 of 5 starts of Si2H6* didn't stay as they were. The lowest of those became SiH3SiH2* + H*, 0.69 eV below the given state, which may be short-lived.", "In rev-vdW-DF2 3 of 5 starts of Si2H6* on the clean face didn't stay as they were. The lowest of those became SiH3SiH2* + H*, 0.91 eV below the given state, which may be short-lived."]}, "run_times": ["a search for a fragment's layers with the learned potential PET-MAD (228 atoms): 4,192 s on 16 vCPUs (AMD EPYC).", "anneals by molecular dynamics, and relaxations with a learned potential, and not DFT (174 atoms): 88 s on one shared H100.", "relaxations with a learned potential, and not DFT, 2 runs (174 to 182 atoms): 2 to 3 s each on one shared H100.", "rev-vdW-DF2 relaxation of a slab in our DFT code, 9 runs (174 to 182 atoms): 318 to 1,212 s each on 16 vCPUs (AMD EPYC, Intel Xeon).", "rev-vdW-DF2 single point on a slab in our DFT code, with a search for lower electronic states, 6 runs (174 to 182 atoms): 58 to 1,393 s each on 16 vCPUs (AMD EPYC, Intel Xeon).", "a search for a fragment's poses with the learned potential PET-MAD (128 atoms): 842 s on 16 vCPUs (Intel Xeon).", "a search for a fragment's poses among spectators with the learned potential PET-MAD (182 atoms): 2,469 s on 16 vCPUs (AMD EPYC).", "r²SCAN+rVV10 single point on a slab in our DFT code, with a search for lower electronic states, 4 runs (174 to 182 atoms): 331 to 544 s each on 16 vCPUs (AMD EPYC).", "optB88-vdW single point on a slab in our DFT code, with a search for lower electronic states, 4 runs (174 to 182 atoms): 109 to 248 s each on 16 vCPUs (AMD EPYC, Intel Xeon).", "RPBE single point on a slab in our DFT code, with a search for lower electronic states, 4 runs (174 to 182 atoms): 86 to 115 s each on 16 vCPUs (AMD EPYC, Intel Xeon).", "rev-vdW-DF2 force constants of an adsorbate by finite differences in our DFT code, 2 runs (182 atoms): 629 to 862 s each on 16 vCPUs (AMD EPYC).", "rev-vdW-DF2 relaxation with a molecule's height held in our DFT code, with the learned potential PET-MAD choosing the steps, 2 runs (182 atoms): 240 to 708 s each on 16 vCPUs (AMD EPYC, Intel Xeon)."]}